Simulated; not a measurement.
{"formula": "OsB2", "space_group": "Pmmn", "property": "the elastic constants, and the bulk, shear and Young's moduli, in a hybrid", "method": {"name": "small strains in a hybrid, starting from the crystal as relaxed in B3LYP", "program": "dft", "run_in": "B3LYP", "as_run": ["The DFT code strained the relaxed crystal in B3LYP. Its stresses are corrected for a coarse k-mesh by runs of r²SCAN. r²SCAN has next to no gap there, so a second coarse mesh checks that correction. With unscreened exchange a metal's shear constants may be further off."], "in_general": "The crystal is strained slightly along each independent direction, in the hybrid that relaxed it and its own magnetic order. Each cell's atoms are relaxed on a coarse k-mesh, and r²SCAN's change of stress on a fine one corrects for that, except in a magnetic or correlated insulator, or where a strain nearly closes r²SCAN's gap. The moduli are Hill's means at 0 K. The DFT code relaxes the crystal and each strained cell's atoms, and gives the stresses. Our own scripts combine them and fit the constants.", "caveats": ["Those differ slightly, which adds to the error of any difference between the runs, and can by itself fail a check."]}, "caution": "Some of these results are doubtful; see the notes after them.", "structure": {"origin_choice": 2, "cell": {"a": 2.893, "b": 4.707, "c": 4.106}, "sites": [["Os", "2a", 0.25, 0.25, 0.159], ["B", "4e", 0.25, 0.0564, 0.6393]], "relaxed_in": "B3LYP", "starting_structure": "a measured one from the Crystallography Open Database"}, "values": {"bulk_modulus_in_GPa": 307, "shear_modulus_in_GPa": 171, "Young's_modulus_in_GPa": 433}, "notes_on_the_results": {"notes": ["The DFT code strained the relaxed crystal in B3LYP. Its stresses are corrected for a coarse k-mesh by runs of r²SCAN. r²SCAN has next to no gap there, so a second coarse mesh checks that correction. With unscreened exchange a metal's shear constants may be further off.", "Elastic constants in GPa (atoms relaxed under strains of about 2%, x along a and y in the plane of a and b): C₁₁ = 562, C₁₂ = 155, C₁₃ = 118, C₂₂ = 586, C₂₃ = 182, C₃₃ = 722, C₄₄ = 180, C₅₅ = 78.2, C₆₆ = 200.", "A polycrystal, by Hill's mean: bulk modulus 307 GPa, shear modulus 171 GPa, Young's modulus 433 GPa, Poisson's ratio 0.27.", "With 350 k-points on the coarse mesh in place of 250, the bulk and shear moduli are 307 and 169 GPa, and single strains' stiffnesses move by up to 4%.", "Held at B3LYP's lattice and not its own, and with its atoms relaxed, r²SCAN gives a bulk modulus of 299 GPa and a shear modulus of 170 GPa."], "on_the_method": {"caveats": ["With 350 k-points on the coarse mesh in place of 250, the bulk and shear moduli are 307 and 169 GPa, and single strains' stiffnesses move by up to 4%."]}}, "run_times": {"this_calculation": ["r²SCAN relaxation in a fixed cell for the elastic constants, 7 runs (6 atoms, 5,865 k-points): from 36 s (5 steps) to 2.4 min (7 steps) on 16 vCPUs, summing to 8.2 min.", "B3LYP relaxation in a fixed cell for the elastic constants, 6 runs (6 atoms, 250 k-points): from 59 s (5 steps) to 2.3 min (6 steps) on 16 vCPUs (AMD EPYC), summing to 9.6 min.", "r²SCAN single point for the elastic constants, 12 runs (6 atoms): from 3 s (250 k-points) to 6 s (350 k-points) on 4 vCPUs (AMD EPYC), summing to 59 s.", "r²SCAN single point for the elastic constants, 6 runs (6 atoms, 5,865 k-points): 8 to 18 s each on 16 vCPUs (AMD EPYC), summing to 63 s.", "B3LYP single point for the elastic constants, 6 runs (6 atoms, 350 k-points): 25 to 73 s each on 16 vCPUs, summing to 3.4 min.", "Together these used 6.0 vCPU-hours."]}}